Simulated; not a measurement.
{"formula": "Ba1.3Ca0.7CuO3", "space_group": "Immm", "property": "random alloy", "of": {"alloy": "(Ba1-xCax)2CuO3", "x": 0.35}, "method": {"name": "r²SCAN on a special quasirandom cell of 60 atoms, at 0 K and without the entropy of mixing; the gap is HSE06's without spin–orbit coupling, from that cell's highest filled level to its lowest empty one", "program": "The DFT code, and icet 4.0 for the arrangement", "known_error": "In our tests on nine magnetic oxides of copper, HSE06's gap was always wider than the measured one, by 1.4 eV on average."}, "notes": ["The gap is that of one small arrangement, whose outermost levels may lie on a few atoms, so it can differ in a larger cell.", "Without a U, r²SCAN's gap in a compound with moments on an open d shell can be several times too narrow, or missing.", "r²SCAN can choose the wrong magnetic order for an end member, or give one to a crystal that really has none.", "The distances are means over each shared site's 7 nearest atoms.", "The formation energy is relative to bcc Ba, fcc Ca, fcc Cu and O₂ molecules."], "structure": {"cell": {"a": 3.637, "b": 4.007, "c": 12.753}, "sites": [[{"Ba": 0.65, "Ca": 0.35}, "4i", 0, 0, 0.3531], ["Cu", "2a", 0, 0, 0], ["O", "2d", 0.5, 0, 0.5], ["O", "4i", 0, 0, 0.1513]], "relaxed_in": "r²SCAN", "starting_structure": "one between the relaxed Ba2CuO3 and Ca2CuO3, both begun in the structure of Ba2CuO3, which is a calculated one from the Materials Project"}, "values": {"band_gap_eV": 2.72, "mixing_energy_meV_per_atom": 54.1, "interaction_parameter_eV_per_shared_site": 0.713, "formation_energy_eV_per_atom": -2.215, "net_spin_moment_μB_per_atom": 0.0, "mean_sizes_of_spin_moments_in_atomic_spheres_μB": {"Cu": 0.43}, "density_g_per_cm3": 5.68, "volume_Å3_per_atom": 15.49, "volume_above_vegards_law_percent": 1.2, "mean_nearest_neighbour_distances_Å": {"Ba–O": 2.72, "Ca–O": 2.56}}, "ground_state": {"method": "r²SCAN", "program": "dft", "energy_above_hull_meV_per_atom": 62}, "notes_on_the_results": {"notes": ["Among measured and predicted phases the hull is of BaCuO2 (Cmcm), Ba2CuO3 (Immm) and CaO (Fm-3m), and lies 8 meV per atom below the end members in this structure, from which the mixing energy is taken.", "The cell's spins were started in the antiferromagnetic order that was found for Ba2CuO3. No other start was tried, so a lower state may exist, and a real alloy's spins may be disordered. The mixing energy is taken from each end member's own lowest state, which for Ca2CuO3 is antiferromagnetic.", "The structure is the supercell's average, in Ba2CuO3's symmetry, and the atoms lie up to 0.45 Å from its sites. A learned potential took the relaxation's first steps, and DFT finished it."]}, "run_times": {"this_property": ["r²SCAN single point, 7 runs: from 7 s (6 atoms, 120 k-points, spin-polarised) to 41 s (12 atoms, 144 k-points, spin-polarised, light settings) on 4 vCPUs (Intel Xeon), summing to 2.4 min.", "r²SCAN single point, 4 runs (12 atoms, spin-polarised): from 6 s (144 k-points, light settings) to 26 s (200 k-points) on 16 vCPUs (Intel Xeon), summing to 47 s.", "r²SCAN relaxation, 2 runs (6 atoms, 392 k-points): 10 s (5 steps) and 19 s (4 steps) on 4 vCPUs (Intel Xeon).", "r²SCAN relaxation, 2 runs (spin-polarised, 6 steps): 7 s (12 atoms, 90 k-points) and 22 s (6 atoms, 392 k-points) on 16 vCPUs (Intel Xeon).", "r²SCAN relaxation (12 atoms, 90 k-points, spin-polarised, 7 steps): 3.6 min on 16 vCPUs (Intel Xeon).", "r²SCAN single point, 2 runs (12 atoms, 200 k-points, spin-polarised): 56 to 86 s each on 16 vCPUs (Intel Xeon).", "r²SCAN single point with band energies, 2 runs (12 atoms, 200 k-points, spin-polarised): 9 s (bands at 41 k-points) and 18 s (bands at 96 k-points) on 16 vCPUs (Intel Xeon).", "The learned potential PET-MAD, first guess at the structure, which DFT may not use (6 atoms): 13 s on 4 vCPUs (AMD EPYC).", "r²SCAN single point, 12 runs: from 7 s (6 atoms, 392 k-points, light settings) to 19 s (12 atoms, 196 k-points, spin-polarised, light settings) on 4 vCPUs (AMD EPYC), summing to 2.0 min.", "r²SCAN single point, 6 runs (spin-polarised): from 7 s (12 atoms, 200 k-points, light settings) to 2.5 min (60 atoms, 48 k-points) on 16 vCPUs (AMD EPYC), summing to 3.5 min.", "r²SCAN relaxation, 2 runs (6 atoms): 10 s (240 k-points, 6 steps) and 13 s (480 k-points, 5 steps) on 4 vCPUs (AMD EPYC).", "r²SCAN relaxation, 6 runs: from 8 s (6 atoms, 480 k-points, spin-polarised, 6 steps) to 4.3 min (60 atoms, 36 k-points, spin-polarised, 6 steps) on 16 vCPUs (AMD EPYC), summing to 5.1 min.", "r²SCAN single point with band energies, 4 runs (spin-polarised): from 12 s (12 atoms, 288 k-points, bands at 54 k-points) to 7.7 min (60 atoms, 48 k-points, bands at 86 k-points) on 16 vCPUs (AMD EPYC), summing to 14 min.", "The learned potential PET-OMat, relaxations of the shaken end members, with the choice of their supercell (60 atoms): 32 s on 4 vCPUs (AMD EPYC).", "icet and the learned potential PET-OMat, search for a special quasirandom structure, and its relaxation to start DFT from (60 atoms): 48 s on 4 vCPUs (AMD EPYC).", "HSE06 single point with band energies (60 atoms, 6 k-points, bands at 3 k-points, spin-polarised): 2.5 min on 32 vCPUs (AMD EPYC).", "Together these used 9.9 vCPU-hours.", "Its runs, timed or not, include those on its pure end members."]}}